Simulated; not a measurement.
{"material": "amorphous As₁₇Se₈₃", "family": "infrared chalcogenide glasses", "design": {"base": "Se", "second": "As", "second_percent": 17, "third": null, "third_percent": 0, "fourth": null, "fourth_percent": 0}, "nominal_atomic_percent": {"As": 17.0, "Se": 83.0}, "method": "One cell of this glass, which learned potentials quenched from the melt and DFT then relaxed. One cell's values scatter about the glass's. The melts were cooled under a load, which was chosen to bring six trial glasses near their measured densities. So fast a quench leaves more disorder than a real glass has, and the composition may really crystallise or unmix. VASP then calculated the cells in r²SCAN+rVV10 at one k-point, without spin. A learned potential proposes how the ions follow a strain or a field, and directions in which it slides are pinned. That can leave one cell's modulus a fifth too high. The moduli are Voigt's averages, an upper bound. Neighbours are counted within 0.4 Å of the sum of their covalent radii but not across four-membered rings, and their means are over the atoms. The mean bond length averages each kind of bond's median. The formation energy is from the elements' crystals and molecules, with no correction. The electrons' responses are plain r²SCAN's. The spectrum is of independent electrons on a finer mesh, with the empty bands raised by HSE06's shift. Tauc's line is fitted where α is 100,000 to 400,000 per cm. The index is at 1550 nm, from that spectrum alone. The index leaves out the defects' absorption, below the Tauc gap or under 0.25 eV in r²SCAN. A nearly gapless cell's index can be a fifth from the others'.", "check_against_measurements": {"summary": "Against measurements on chalcogenide films and glasses, this method's mean error, and its root-mean-square error in a change, were: density 3% low and 4% (32 cases, and 1 with no value); Young's modulus 14% low and 20% (32 cases); index 7% high and 11% (18 cases); dielectric constant κ 4% high and 24% (8 cases, and 2 with no value); Tauc gap 22% low and 29% (27 cases). Over amorphous materials of all sorts, they were 1% high and 2% for 50 bond lengths, and 1% high and 13% for 53 coordination numbers. Between like materials the Tauc gap did no better than predicting no change. There were too few cases to judge dielectric constant κ. No formation energy or thermal conductivity was compared.", "properties": {"density": {"bar": "met", "least_change_taken_as_resolved": "10%"}, "Young's modulus": {"bar": "missed, with an error in a change of 20%, against a bar of 13% and 44% for predicting no change", "least_change_taken_as_resolved": "22%"}, "refractive index": {"bar": "missed, with an error in a change of 11%, against a bar of 3.5% and 22% for predicting no change", "least_change_taken_as_resolved": "13%"}, "mean bond length": {"bar": "missed, with an error in a change of 2.7% among films, against a bar of 2% and 22% for predicting no change", "least_change_taken_as_resolved": "4%"}, "mean coordination number": {"bar": "missed, with an error in a change of 13% (15% among films), against a bar of 10% and 69% for predicting no change", "least_change_taken_as_resolved": "17%"}}, "failed": {"Tauc gap, between like materials": "an error in a change of 29%, against a bar of 9% and 24% for predicting no change"}}, "atoms_in_the_cell": {"As": 18, "Se": 85}, "density_g_per_cm3": 4.326, "youngs_modulus_gpa": 10.543, "mean_coordination": 2.194, "mean_bond_length_angstrom": 2.393, "formation_energy_ev_per_atom": 0.043, "static_dielectric_constant": 9.675, "refractive_index": 2.785, "tauc_gap_ev": 1.439, "bulk_modulus_gpa": 11.849, "shear_modulus_gpa": 3.9, "electronic_dielectric_constant": 7.467, "hse06_gap_between_levels_at_gamma_ev": 1.604, "failures": [], "structure_from_the_learned_potential": {"cubic_cell_side_angstrom": 14.518, "positions_angstrom": {"As": [[3.418, 3.631, 4.26], [9.821, 13.9, 6.727], [2.642, 13.879, 7.837], [4.79, 11.68, 13.261], [7.984, 5.729, 10.222], [4.374, 5.973, 6.945], [8.368, 8.52, 1.541], [14.359, 1.717, 13.811], [2.634, 7.643, 14.154], [12.937, 7.025, 12.018], [10.707, 13.134, 1.57], [9.459, 9.567, 8.45], [11.062, 1.621, 13.368], [3.549, 14.389, 4.709], [8.131, 1.041, 3.762], [10.116, 3.955, 1.713], [10.365, 3.215, 7.237], [1.086, 4.87, 12.689]], "Se": [[1.659, 10.789, 0.577], [5.525, 14.142, 10.413], [7.5, 0.204, 1.54], [13.939, 11.48, 11.696], [7.225, 8.697, 8.13], [7.831, 4.455, 1.055], [1.032, 6.008, 2.281], [7.081, 4.289, 8.445], [10.261, 4.59, 12.815], [4.818, 8.535, 13.706], [9.04, 3.983, 5.479], [12.716, 8.288, 3.215], [8.529, 10.27, 5.277], [14.046, 9.257, 9.081], [7.865, 0.682, 7.403], [10.389, 8.338, 10.284], [3.808, 0.674, 2.398], [9.206, 13.455, 4.412], [8.626, 11.541, 9.554], [13.844, 3.962, 8.437], [7.819, 10.852, 1.418], [1.998, 1.455, 12.811], [12.905, 13.402, 4.403], [14.172, 2.431, 4.38], [14.426, 6.908, 4.105], [5.89, 7.953, 4.092], [10.177, 1.755, 2.605], [1.001, 2.632, 7.5], [6.337, 13.44, 7.103], [0.929, 2.88, 1.063], [2.598, 10.306, 4.282], [3.307, 5.46, 13.307], [3.588, 5.918, 9.253], [2.48, 12.39, 13.64], [3.869, 8.339, 6.846], [11.905, 13.718, 13.919], [12.509, 11.949, 2.616], [3.236, 0.195, 9.993], [12.587, 10.318, 13.272], [8.855, 0.756, 13.018], [9.938, 11.169, 0.417], [11.584, 6.854, 1.816], [13.503, 3.363, 2.303], [5.641, 4.602, 4.22], [12.346, 4.502, 6.681], [0.545, 6.488, 10.998], [9.134, 11.307, 11.851], [7.937, 6.913, 6.847], [8.708, 0.606, 10.652], [12.73, 8.248, 7.496], [14.078, 14.066, 0.286], [6.559, 5.119, 12.061], [10.553, 5.363, 3.605], [0.485, 0.381, 8.262], [5.109, 3.374, 9.379], [0.282, 11.989, 6.552], [12.812, 11.246, 9.706], [6.119, 7.669, 1.723], [10.775, 14.089, 10.322], [9.164, 8.143, 5.018], [3.873, 1.908, 5.934], [2.388, 5.168, 5.785], [2.592, 8.14, 8.831], [1.606, 3.093, 11.151], [11.361, 6.775, 8.802], [11.427, 1.12, 6.515], [5.452, 13.977, 12.746], [0.313, 0.255, 3.954], [4.139, 8.694, 11.365], [5.837, 13.43, 4.803], [6.082, 10.188, 4.47], [2.97, 7.349, 1.997], [6.363, 3.244, 2.368], [5.998, 2.911, 11.508], [0.509, 10.004, 5.377], [12.612, 4.861, 13.091], [2.239, 11.898, 2.666], [12.045, 1.399, 11.163], [1.836, 11.68, 8.372], [8.743, 8.027, 13.677], [4.711, 10.977, 10.954], [13.641, 8.339, 13.929], [7.562, 9.603, 12.412], [5.41, 13.621, 1.698], [9.842, 4.19, 10.513]]}}, "structure_relaxed_by_dft": {"cubic_cell_side_angstrom": 14.572, "positions_angstrom": {"As": [[3.598, 3.69, 4.347], [9.882, 13.959, 6.827], [2.73, 13.973, 7.936], [4.702, 11.846, 13.491], [7.983, 5.844, 10.37], [4.464, 6.054, 7.051], [8.385, 8.493, 1.481], [14.505, 1.679, 13.675], [2.607, 7.653, 14.469], [12.915, 7.094, 11.903], [10.806, 13.076, 1.536], [9.543, 9.723, 8.417], [11.101, 1.606, 13.402], [3.619, 14.565, 4.917], [8.154, 0.987, 3.746], [10.11, 3.966, 1.771], [10.546, 3.142, 7.263], [1.08, 5.026, 12.568]], "Se": [[1.561, 10.881, 0.698], [5.426, 14.387, 10.665], [7.465, 0.025, 1.59], [14.012, 11.651, 11.56], [7.34, 8.774, 8.099], [7.856, 4.411, 1.004], [0.971, 5.833, 2.369], [7.277, 4.323, 8.547], [10.368, 4.515, 12.894], [4.726, 8.691, 13.933], [9.083, 3.724, 5.527], [12.765, 8.251, 3.173], [8.652, 10.308, 5.171], [14.081, 9.344, 9.071], [7.979, 0.752, 7.508], [10.496, 8.498, 10.267], [3.909, 0.709, 2.554], [9.252, 13.512, 4.503], [8.498, 11.574, 9.606], [13.948, 3.981, 8.368], [7.858, 10.836, 1.338], [2.247, 1.726, 12.95], [12.989, 13.391, 4.357], [14.276, 2.328, 4.256], [14.413, 6.858, 4.138], [5.937, 8.055, 4.101], [10.144, 1.681, 2.478], [1.049, 2.629, 7.447], [6.435, 13.552, 7.329], [0.767, 2.996, 0.905], [2.711, 10.152, 4.202], [3.279, 5.752, 13.112], [3.616, 6.064, 9.314], [2.352, 12.465, 13.773], [4.026, 8.427, 6.933], [11.936, 13.72, 13.93], [12.662, 11.942, 2.555], [3.093, 0.152, 10.176], [12.651, 10.465, 13.131], [8.853, 0.776, 13.142], [10.0, 11.138, 0.356], [11.501, 6.814, 1.886], [13.405, 3.189, 2.229], [5.822, 4.656, 4.249], [12.467, 4.483, 6.597], [0.429, 6.519, 10.795], [8.948, 11.23, 11.879], [7.973, 6.963, 6.808], [8.637, 0.62, 10.783], [12.851, 8.275, 7.458], [14.077, 14.182, 0.294], [6.387, 5.295, 12.062], [10.394, 5.277, 3.75], [0.516, 0.358, 8.156], [5.273, 3.365, 9.386], [0.467, 11.951, 6.484], [12.888, 11.399, 9.568], [6.086, 7.751, 1.714], [10.652, 14.082, 10.423], [9.166, 8.15, 4.917], [4.078, 2.038, 6.099], [2.515, 5.268, 5.763], [2.548, 8.187, 8.794], [1.75, 3.176, 11.164], [11.337, 6.9, 8.744], [11.609, 1.02, 6.635], [5.362, 14.142, 12.983], [0.336, 0.137, 3.856], [3.861, 8.93, 11.644], [5.848, 13.512, 5.057], [6.159, 10.271, 4.519], [3.091, 6.849, 2.117], [6.391, 3.252, 2.372], [5.987, 3.024, 11.588], [0.655, 9.916, 5.384], [12.731, 4.918, 12.989], [2.313, 11.902, 2.759], [11.974, 1.346, 11.164], [1.94, 11.729, 8.366], [8.775, 7.98, 13.658], [4.749, 11.089, 11.196], [13.691, 8.471, 13.753], [7.422, 9.46, 12.448], [5.346, 13.553, 1.879], [9.649, 4.107, 10.7]]}}, "run_times": ["melt and quench on a learned NEP in LAMMPS, and an anneal on PET-MAD-S 1.6, 6 runs (97 to 104 atoms): 695 to 974 s each on 4 vCPUs (AMD EPYC, Intel Xeon).", "r²SCAN+rVV10 relaxation in VASP, 6 runs (97 to 104 atoms): 569 to 1,735 s each on 16 vCPUs (Intel Xeon).", "r²SCAN response to a field in VASP, with no result: 119 s on 16 vCPUs (AMD EPYC).", "r²SCAN+rVV10 elastic constants in VASP, 5 runs (97 to 104 atoms): 651 to 1,185 s each on 16 vCPUs (AMD EPYC, Intel Xeon).", "HSE06 levels in VASP, 3 runs (97 to 104 atoms): 146 to 251 s each on 16 vCPUs (AMD EPYC, Intel Xeon).", "r²SCAN optical spectrum in VASP, 3 runs (97 to 104 atoms): 524 to 769 s each on 16 vCPUs (AMD EPYC, Intel Xeon).", "r²SCAN response to a field in VASP, 2 runs (97 to 103 atoms): 1,177 to 1,914 s each on 16 vCPUs (AMD EPYC, Intel Xeon).", "r²SCAN+rVV10 force constants in VASP, 2 runs (97 to 103 atoms): 602 to 726 s each on 16 vCPUs (AMD EPYC)."]}